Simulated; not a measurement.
{"formula": "InP", "space_group": "P4_2/mnm", "property": "electric field gradients and quadrupole couplings", "method": {"name": "r²SCAN+rVV10", "program": "dft", "known_error": "In our tests on 74 crystals, 83 quadrupole couplings of various elements lay typically 10% from the measured ones, and within 25% four times in five, though small ones can be far off."}, "notes": ["The gradients are for atoms at rest. Vzz is the tensor's principal value of largest size. A coupling is the size of eQVzz/h, for the isotope's tabulated quadrupole moment Q (Stone, IAEA, INDC(NDS)-0833, 2021).", "Spin–orbit coupling is left out, which can move the gradients at and beside In. In our tests it moved some heavy elements' by next to nothing, and Bi's in Bi₂Se₃ by over half.", "The remaining notes are on the crystal's structure and ground state.", "The gap in r²SCAN+rVV10 is typically 20 to 30% too narrow, by our tests."], "values": {"sites": {"In": {"Vzz_1e21_V_per_m2": 5.78, "asymmetry": 0.12, "Vzz_axis": "at right angles to c", "isotope": "115In", "quadrupole_coupling_size_MHz": 108, "highest_NQR_line_MHz": 18.0}, "P": {"Vzz_1e21_V_per_m2": 0.5, "asymmetry": 0.45}}}, "structure": {"cell": {"a": 7.168, "c": 4.18}, "sites": [["In", "4f", 0.1779, 0.1779, 0], ["P", "4g", 0.182, 0.818, 0]], "relaxed_in": "r²SCAN+rVV10", "starting_structure": "a calculated one from the Alexandria database"}, "ground_state": {"method": "r²SCAN+rVV10", "program": "dft", "energy_above_hull_meV_per_atom": 79, "magnetic_order": "none"}, "notes_on_the_results": {"notes": ["Among the atoms of In, Vzz lies along 2 different directions.", "By Löwdin's projections, In's p orbital along the axis of Vzz holds 0.53 electrons, and the two across it 0.56 each on average. These counts move charge from anions to cations, so they compare only between sites with like neighbours, and to about 0.03 electron. In our tests an imbalance of under 0.2 electron followed the gradient poorly.", "The remaining notes are on the crystal's structure and ground state.", "The crystal lies 79 meV per atom above another structure of this formula, a measured one (COD 9008852) in space group F-43m."]}, "run_times": {"this_property": ["r²SCAN+rVV10 single point with electric field gradients (8 atoms, 180 k-points): 14 s on 4 vCPUs (AMD EPYC).", "r²SCAN+rVV10 single point (8 atoms, 180 k-points): 16 s on 4 vCPUs (AMD EPYC).", "Together these used 2.0 vCPU-minutes."]}}